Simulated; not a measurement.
{"formula": "Co5Ni", "space_group": "Amm2", "property": "orbital make-up of the electronic states", "method": {"name": "r²SCAN, with Löwdin's projections of the states", "program": "our DFT code", "known_error": "In our tests on 61 crystals, our DFT code and VASP agreed within 0.05 eV on a centre and 1 point on a share nine times in ten, but another choice of orbitals often changes a share by 10 to 60% of itself, and typically moves a centre by 0.1 eV, or by 0.3 for an early metal's d and 0.7 for a metal's p."}, "notes": ["Our DFT code projects the states on free atoms' orbitals, made orthogonal by Löwdin's method, and our own script averages over energy, so counts and shares are approximate.", "A shell's centre is the mean energy of the middle 80% of its filled states, over all its element's atoms, and its marks are the means around their 10% and 90% points. Its count includes its share of the bonds, so a formally empty shell has one too.", "Energies are from the Fermi level, and states are counted down to −12 eV. A shell may have gaps between its marks, so its centre is a mean and needn't be a level. Weight in a distant band can pull a mark far out, and the centre too.", "Densities of states are of both spins, and are converged to about 5%, except beside narrow peaks and in dips. Those at the Fermi level are averaged over about 0.1 eV, so beside a steep edge they take in its tail.", "The rest of the states lies in shells that aren't named, such as most elements' outer s, or in no orbital, as between the atoms. Most metals' empty p shells aren't projected on, so their neighbours' counts and shares take in part of that weight.", "The remaining notes are on the crystal's structure and ground state.", "r²SCAN puts the magnetic metals Cr, Fe and Co too low in energy beside many of their compounds, so one that has been made can seem unstable, most of all where that element is among its competing phases.", "r²SCAN can give a metal moments that are too large, or that the real one lacks, and can choose the wrong order."], "values": {"filled_shells": {"Co 3d": {"electrons_per_atom": 7.8, "centre_eV": -2.77, "lower_mark_eV": -4.9, "upper_mark_eV": -0.9}, "Ni 3d": {"electrons_per_atom": 8.8, "centre_eV": -2.5, "lower_mark_eV": -4.5, "upper_mark_eV": -1.0}}, "states_at_the_fermi_level_per_eV_per_atom": 0.77, "mean_states_per_eV_per_atom_in_ranges_from_the_fermi_level": {"−1.5 to 0 eV": 1.32, "−0.3 to 0 eV": 0.78, "0 to 0.3 eV": 0.78, "0 to 1.5 eV": 1.12}, "shares_at_the_fermi_level_percent": {"Co 3d": 76, "Ni 3d": 12, "the rest": 12}, "states_at_the_fermi_level_per_eV_per_atom_of_its_element": {"Co 3d": 0.7, "Ni 3d": 0.56}}, "structure": {"cell": {"a": 3.997, "b": 2.463, "c": 12.93}, "sites": [["Co", "2a", 0, 0, 0], ["Co", "2a", 0, 0, 0.3326], ["Co", "2a", 0, 0, 0.6658], ["Co", "2b", 0.5, 0, 0.1098], ["Co", "2b", 0.5, 0, 0.4421], ["Ni", "2b", 0.5, 0, 0.7767]], "relaxed_in": "r²SCAN", "starting_structure": "a calculated one from the Alexandria database"}, "ground_state": {"method": "r²SCAN", "program": "our DFT code", "energy_above_hull_meV_per_atom": 25, "magnetic_order": "ferromagnetic"}, "notes_on_the_results": {"notes": ["Within 1.5 eV of the Fermi level the density of states, per eV and atom and averaged over about 0.1 eV, is highest (3.20) at the lower end of that range. Within 1.5 eV of the Fermi level it is lowest (0.73) at −0.40 eV."]}, "run_times": {"this_property": ["Our DFT code, r²SCAN single point with density of states (6 atoms, 2,025 k-points, 12,393-point k-mesh for the density of states, spin-polarised): 2.6 min on 16 vCPUs (AMD EPYC)."]}}